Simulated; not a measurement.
{"formula": "Tb2CoGa8", "space_group": "P4/mmm", "property": "electric field gradients and quadrupole couplings", "method": {"name": "r²SCAN", "program": "our DFT code", "known_error": "In our tests on 74 crystals, 83 quadrupole couplings of various elements lay typically 10% from the measured ones, and within 25% four times in five, though small ones can be far off."}, "notes": ["The gradients are for atoms at rest. Vzz is the tensor's principal value of largest size. A coupling is the size of eQVzz/h, for the isotope's tabulated quadrupole moment Q (Stone, IAEA, INDC(NDS)-0833, 2021). A site's number counts its element's sites in the structure's order.", "In our tests on five metals of lanthanides with 4f in the core, each relaxed in both codes, our DFT code's and VASP's gradients at atoms other than the lanthanide and Pt differed by up to a quarter, and small ones and their asymmetries by more.", "Any hyperfine field from the 4f moments of Tb is left out.", "The remaining notes are on the crystal's structure and ground state.", "Tb is calculated as trivalent, with its 4f electrons held in the core, so their moment and levels are left out. Its PAW file is pslibrary's, regenerated with an added f projector that was set by agreement with VASP.", "r²SCAN puts the magnetic metals Cr, Fe and Co too low in energy beside many of their compounds, so one that has been made can seem unstable, most of all where that element is among its competing phases."], "caution": "Some of these results are doubtful; see the notes after them.", "structure": {"cell": {"a": 4.206, "c": 11.027}, "sites": [["Tb", "2g", 0, 0, 0.3055], ["Co", "1a", 0, 0, 0], ["Ga", "2e", 0, 0.5, 0.5], ["Ga", "2h", 0.5, 0.5, 0.3024], ["Ga", "4i", 0, 0.5, 0.1151]], "relaxed_in": "r²SCAN", "starting_structure": "a calculated one from the Materials Project"}, "values": {"sites": {"Tb": {"Vzz_1e21_V_per_m2": null}, "Co": {"Vzz_1e21_V_per_m2": null}, "Ga1": {"Vzz_1e21_V_per_m2": 7.48, "asymmetry": 0.12, "Vzz_axis": "at right angles to c", "isotope": "69Ga", "quadrupole_coupling_size_MHz": 30.9, "highest_NQR_line_MHz": 15.5}, "Ga2": {"Vzz_1e21_V_per_m2": 6.48, "asymmetry": 0.0, "Vzz_axis": "along c", "isotope": "69Ga", "quadrupole_coupling_size_MHz": 26.8, "highest_NQR_line_MHz": 13.4}, "Ga3": {"Vzz_1e21_V_per_m2": 12.9, "asymmetry": 0.42, "Vzz_axis": "at right angles to c", "isotope": "69Ga", "quadrupole_coupling_size_MHz": 53.1, "highest_NQR_line_MHz": 27.3}}}, "ground_state": {"method": "r²SCAN", "program": "our DFT code", "energy_above_hull_meV_per_atom": 18, "magnetic_order_without_4f_moments": "none"}, "notes_on_the_results": {"notes": ["In 10²¹ V/m², Vzz comes out as −0.12 (asymmetry 0.00) at Tb. That isn't given as a value, since the 4f electrons are frozen as a round shell, which leaves out their own gradient.", "In 10²¹ V/m², Vzz comes out as −0.84 (asymmetry 0.00) at Co. That isn't given as a value, since it changes much with the k-points.", "By Löwdin's projections, Ga1's p orbital along the axis of Vzz holds 0.55 electrons, and the two across it 0.70 each on average; Ga2's p orbital along the axis of Vzz holds 0.59 electrons, and the two across it 0.71 each on average; Ga3's p orbital along the axis of Vzz holds 0.53 electrons, and the two across it 0.77 each on average. These counts move charge from anions to cations, so they compare only between sites with like neighbours, and to about 0.03 electron. In our tests such counts followed large changes of a gradient, but not always those of about 10%."]}, "run_times": {"this_property": ["Our DFT code, r²SCAN single point with electric field gradients (11 atoms, 968 k-points): 18 s on 16 vCPUs (AMD EPYC).", "Our DFT code, r²SCAN single point with electric field gradients (11 atoms, 432 k-points): 31 s on 4 vCPUs (AMD EPYC).", "Our DFT code, r²SCAN single point (11 atoms, 432 k-points): 34 s on 4 vCPUs (AMD EPYC).", "Together these used 9.1 vCPU-minutes."]}}